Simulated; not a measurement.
{"formula": "CaHg3Br8", "space_group": "R-3m", "property": "relaxed structure and formation energy", "method": {"name": "r²SCAN+rVV10", "program": "dft", "known_error": "On layered crystals in our tests, it missed measured formation enthalpies by 0.08 eV per atom and volumes by 1.9% on average. Its competing phases and elements may have used any of our builds. Put on one zero, their energies agreed within 0.13 meV per atom in nine of ten, but about one magnetic run in fifty ended in another state."}, "notes": ["DFT took every step of the relaxation. No distortion of lower symmetry was looked for, except any that an order of spins or orbitals brings, so the crystal may be unstable against one.", "The values with spin–orbit coupling rest on a further run, with no atom moved. All the others leave it out.", "The hull is built from a list of measured and predicted phases of these elements, in the same method. Most of those were relaxed by a learned potential and then loosely by DFT, which in a few left the potential's cell as it was.", "A label such as Br1 counts that element's sites, in the structure's order.", "The formation energy is relative to fcc Ca, solid Hg and solid Br₂.", "Our list of phases has no other structure of this formula, so none was compared.", "The gap of a halide in r²SCAN+rVV10 is typically 25 to 35% too narrow, by our tests.", "With spin–orbit coupling a gap in r²SCAN+rVV10 is usually too narrow, so it needn't be nearer the real one than the gap without."], "caution": "Some of these results are doubtful; see the notes after them.", "values": {"formation_energy_eV_per_atom": -0.957, "energy_above_hull_meV_per_atom": 25, "cohesive_energy_eV_per_atom": 2.31, "band_gap_eV": 1.99, "gap_is_direct": true, "least_direct_gap_eV": 1.99, "density_g_per_cm3": 5.89, "volume_Å3_per_atom": 30.11, "magnetic_order": "none", "formation_energy_with_spin_orbit_eV_per_atom": -0.948, "band_gap_with_spin_orbit_eV": 1.89, "least_direct_gap_with_spin_orbit_eV": 1.89, "dimensions_of_bonding": 2, "is_polar": false, "nearest_neighbours_Å": {"Hg–Br": 2.83, "Ca–Br": 2.88}, "neighbours": {"Ca": "6 Br at 2.88 Å [CaBr₆ octahedron]", "Hg": "6 Br at 2.83 Å [HgBr₆ octahedron]", "Br1": "3 Hg at 2.83 Å", "Br2": "2 Hg at 2.83 Å and 1 Ca at 2.88 Å"}, "lowest_mixture_of_other_formulas": [{"formula": "HgBr2", "space_group": "Cmc2_1", "share_of_atoms": 0.75, "formation_energy_eV_per_atom": -0.542, "structure_is_from": "the Materials Project"}, {"formula": "CaBr2", "space_group": "R-3m", "share_of_atoms": 0.25, "formation_energy_eV_per_atom": -2.298, "structure_is_from": "Alexandria"}], "energy_above_that_mixture_meV_per_atom": 25}, "structure": {"cell": {"a": 8.133, "c": 18.926}, "sites": [["Ca", "3a", 0, 0, 0], ["Hg", "9e", 0.5, 0, 0], ["Br", "6c", 0, 0, 0.2498], ["Br", "18h", 0.1634, 0.8366, 0.5816]], "relaxed_in": "r²SCAN+rVV10", "before_relaxation": {"source": "a calculated one from the Alexandria database", "space_group": "C2/m", "cell": {"a": 14.671, "b": 8.197, "c": 8.204, "beta": 123.72}, "sites": [["Ca", "2a", 0, 0, 0], ["Hg", "2b", 0, 0.5, 0], ["Hg", "4e", 0.25, 0.25, 0], ["Br", "4i", 0.2411, 0, 0.2345], ["Br", "4i", 0.2524, 0, 0.769], ["Br", "8j", 0.0062, 0.2589, 0.7627]]}}, "notes_on_the_results": {"notes": ["The crystal's relaxation began in space group C2/m with 12 atoms in the primitive cell, and ended within 0.03 Å of the higher symmetry of space group R-3m.", "Through its 6 Br, Ca shares edges with 6 Hg. Through its 6 Br, Hg shares edges with 2 Ca and 4 Hg.", "The strongest bonds, judged by their lengths, form layers, and the shortest contact between those is Br–Br at 3.85 Å.", "Started from a learned potential's guess instead, DFT relaxes the crystal into another form, which isn't clearly lower.", "The CaBr₂ in the mixture lies 7 meV per atom below a measured form, which is in space group Pnnm (COD 4031227).", "No moments survive from a start with parallel spins.", "The band gap is direct, at Γ."]}, "run_times": {"relaxation_and_ground_state": ["The learned potential PET-MAD, first guess at the structure, which DFT may not use (12 atoms): 10 s on 4 vCPUs (AMD EPYC).", "r²SCAN+rVV10 single point, 3 runs (12 atoms): from 16 s to 19 s (both of those: 3×3×3 k-mesh, spin-polarised) on 4 vCPUs (Intel Xeon), summing to 51 s.", "r²SCAN+rVV10 relaxation, 5 runs (12 atoms): from 7 s (24 k-points, 5 steps) to 25 s (3×3×3 k-mesh, 15 steps) on 16 vCPUs (Intel Xeon), summing to 74 s.", "r²SCAN+rVV10 relaxation, 2 runs (12 atoms, 16 k-points): 15 s (4 steps) and 22 s (7 steps) on 4 vCPUs (Intel Xeon).", "r²SCAN+rVV10 single point with band energies (12 atoms, 3×3×3 k-mesh, bands at 73 k-points): 12 s on 16 vCPUs (Intel Xeon).", "r²SCAN+rVV10 single point with band energies (12 atoms, 3×3×3 k-mesh, bands at 14 k-points): 20 s on 4 vCPUs (Intel Xeon).", "r²SCAN+rVV10+SOC single point with band energies, 2 runs (12 atoms, 24 k-points): 14 s (bands at 12 k-points) and 20 s (with a search for the band edges over many further k-points) on 16 vCPUs (Intel Xeon).", "Together these used 40 vCPU-minutes."]}}